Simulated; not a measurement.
{"formula": "Na3LaNd2S6", "space_group": "C2/m", "property": "electric field gradients and quadrupole couplings", "method": {"name": "r²SCAN+rVV10", "program": "our DFT code", "known_error": "In our tests on 74 crystals, 83 quadrupole couplings of various elements lay typically 10% from the measured ones, and within 25% four times in five, though small ones can be far off."}, "notes": ["The gradients are for atoms at rest. Vzz is the tensor's principal value of largest size. A coupling is the size of eQVzz/h, for the isotope's tabulated quadrupole moment Q (Stone, IAEA, INDC(NDS)-0833, 2021). A site's number counts its element's sites in the structure's order.", "Any hyperfine field from the 4f moments of Nd is left out.", "The remaining notes are on the crystal's structure and ground state.", "Nd is calculated as trivalent, with its 4f electrons held in the core, so their moment and levels are left out. Its PAW file is pslibrary's, regenerated with an added f projector that was set by agreement with VASP.", "The gap in r²SCAN+rVV10 is usually too narrow, but the 4f levels that are left out, above all Pr's and Tb's, can really lie inside a wide gap, and make the real one narrower still."], "values": {"sites": {"Na1": {"Vzz_1e21_V_per_m2": -0.149, "asymmetry": 0.51, "Vzz_axis": "towards a neighbouring S", "isotope": "23Na", "quadrupole_coupling_size_MHz": 0.376, "highest_NQR_line_MHz": 0.196}, "Na2": {"Vzz_1e21_V_per_m2": 0.081, "asymmetry": 0.0, "Vzz_axis": "at 79° to its shortest bond (to S)", "isotope": "23Na", "quadrupole_coupling_size_MHz": 0.203, "highest_NQR_line_MHz": 0.102}, "La": {"Vzz_1e21_V_per_m2": 4.32, "asymmetry": 0.06, "isotope": "139La", "quadrupole_coupling_size_MHz": 21.5, "highest_NQR_line_MHz": 4.6}, "Nd": {"Vzz_1e21_V_per_m2": null}, "S1": {"Vzz_1e21_V_per_m2": -0.57, "asymmetry": 0.18, "isotope": "33S", "quadrupole_coupling_size_MHz": 0.959, "highest_NQR_line_MHz": 0.482}, "S2": {"Vzz_1e21_V_per_m2": -0.56, "asymmetry": 0.33, "isotope": "33S", "quadrupole_coupling_size_MHz": 0.946, "highest_NQR_line_MHz": 0.482}}}, "structure": {"cell": {"a": 7.172, "b": 12.424, "c": 6.997, "beta": 109.98}, "sites": [["Na", "2a", 0, 0, 0], ["Na", "4g", 0, 0.333, 0], ["La", "2d", 0, 0.5, 0.5], ["Nd", "4h", 0, 0.1667, 0.5], ["S", "4i", 0.2422, 0, 0.7387], ["S", "8j", 0.248, 0.3313, 0.7379]], "relaxed_in": "r²SCAN+rVV10", "starting_structure": "a calculated one from the Alexandria database"}, "ground_state": {"method": "r²SCAN+rVV10", "program": "our DFT code", "energy_above_hull_meV_per_atom": 1, "magnetic_order_without_4f_moments": "none"}, "notes_on_the_results": {"notes": ["In 10²¹ V/m², Vzz comes out as +3.38 (asymmetry 0.04) at Nd. That isn't given as a value, since the 4f electrons are frozen as a round shell, which leaves out their own gradient."]}, "run_times": {"this_property": ["Our DFT code, r²SCAN+rVV10 single point with electric field gradients (12 atoms, 135 k-points): 15 s on 16 vCPUs (Intel Xeon)."]}}